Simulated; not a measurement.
{"formula": "CuAgGa4", "space_group": "P4/mmm", "property": "surface energy and work function", "of": {"face": "(1 0 0)", "terminations": ["CuGa2, with AgGa2 at 2.04 Å beneath it as cut", "AgGa2, with CuGa2 at 2.04 Å beneath it as cut"]}, "method": {"name": "r²SCAN on a slab", "program": "dft", "known_error": "In our r²SCAN tests, work functions were 0.2 eV too low on average and up to 0.7 (37 faces of 16 crystals), and five elements' mean surface energies within 21% of measurement; compounds' are untested."}, "notes": ["The surface stress is rough: in our test on one face of a metal, it went from 0.8 to 1.9 N/m with the mesh and the thickness.", "The cut breaks 15.6 Ga–Ga (2.89 Å), 7.8 Ag–Ga (2.68 Å) and 7.8 Cu–Ga (2.48 Å) bonds per nm², for the two new faces together.", "The slab's two sides differ, so its energy and stress are their means, and any pair of numbers is in the order of the terminations.", "The slab is bare and stoichiometric. A learned potential (PET-OMat) chose its cut and starting positions, from which r²SCAN relaxed it, with its middle held. A reconstruction may have been missed, and no other thickness was tried."], "caution": "Some of these results are doubtful; see the notes after them.", "values": {"mean_surface_energy_J_per_m2": 0.92, "work_function_eV": [4.52, 4.52], "mean_tensile_surface_stress_averaged_over_directions_N_per_m": 1.1, "outer_atoms_move_out_from_slab_middle_A": [{"Cu": -0.02, "Ga": -0.03}, {"Ag": 0.07, "Ga": 0.02}]}, "structure": {"cell": {"a": 4.081, "c": 6.299}, "sites": [["Cu", "1a", 0, 0, 0], ["Ag", "1d", 0.5, 0.5, 0.5], ["Ga", "4i", 0, 0.5, 0.2246]], "relaxed_in": "r²SCAN", "starting_structure": "a calculated one from the Alexandria database", "slab": {"atoms": 24, "thickness_A": 16.3, "surface_cell": {"a": 4.08, "b": 6.3, "gamma": 90.0}}}, "ground_state": {"method": "r²SCAN", "program": "dft", "energy_above_hull_meV_per_atom": 35, "magnetic_order": "none"}, "notes_on_the_results": {"notes": ["The final run, on a finer mesh than the relaxation's, leaves forces of up to 0.10 eV/Å, so the moves are rough.", "Another cut of this face gives 0.91 J/m².", "Another cut of this face gives 0.93 J/m²."]}, "run_times": {"this_property": ["The learned potential PET-OMat, first guess at the structure, which DFT may not use (6 atoms): 13 s on 4 vCPUs (AMD EPYC).", "The learned potential PET-OMat, screening and relaxations of candidate slabs, 4 runs (at most 112 atoms): from 30 s (1 face) to 4.1 min (13 faces) on 16 vCPUs, summing to 6.3 min.", "r²SCAN relaxation in a fixed cell, 5 runs (cell with vacuum): from 11 s (24 atoms, 49 k-points, 4 steps) to 48 s (30 atoms, 45 k-points, 6 steps) on 16 vCPUs (AMD EPYC), summing to 2.5 min.", "r²SCAN single point, 7 runs: from 9 s (12 atoms, 1,100 k-points) to 58 s (48 atoms, 70 k-points, cell with vacuum) on 16 vCPUs, summing to 4.5 min.", "r²SCAN single point, 2 runs (6 atoms): 31 s (2,016 k-points) and 51 s (2,128 k-points) on 4 vCPUs (AMD EPYC).", "Together these used 3.7 vCPU-hours.", "These runs were for 5 cuts of its faces together."]}}